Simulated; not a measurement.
{"formula": "C13H18BrNO2", "space_group": "P2_1", "property": "band gap", "method": {"name": "HSE06, without phonons or spin–orbit coupling, but for the values that name the coupling", "program": "dft", "known_error": "In our tests on crystals of molecules or rare-gas atoms, HSE06's gap was 2 to 4.6 eV narrower than our G₀W₀'s and 3.8 narrower than one measured band gap, though 0.3 above one edge of absorption."}, "notes": ["HSE06's band edges were sought on its k-mesh, at points where the ground state's bands lie at or near their edges, and where its own levels pointed to a narrower gap. So a place that symmetry doesn't fix is usually taken from those bands, and is only rough.", "Coordinates of k are in the reciprocal axes of the conventional cell."], "structure": {"cell": {"a": 6.861, "b": 7.366, "c": 12.872, "beta": 96.62}, "sites": [["C", "2a", 0.0041, 0, 0.2443], ["C", "2a", 0.0285, 0.3214, 0.8169], ["C", "2a", 0.0976, 0.0968, 0.4338], ["C", "2a", 0.1107, 0.969, 0.3544], ["C", "2a", 0.1464, 0.12, 0.191], ["C", "2a", 0.1417, 0.3456, 0.9245], ["C", "2a", 0.1995, 0.0719, 0.5324], ["C", "2a", 0.1952, 0.5998, 0.754], ["C", "2a", 0.2311, 0.8178, 0.3764], ["C", "2a", 0.2921, 0.6256, 0.8653], ["C", "2a", 0.3207, 0.9218, 0.5531], ["C", "2a", 0.336, 0.7952, 0.4746], ["C", "2a", 0.3345, 0.5045, 0.6873], ["H", "2a", 0.0076, 0.2169, 0.4195], ["H", "2a", 0.0577, 0.4243, 0.9759], ["H", "2a", 0.112, 0.7602, 0.1713], ["H", "2a", 0.1062, 0.2254, 0.7716], ["H", "2a", 0.1667, 0.7364, 0.7232], ["H", "2a", 0.1806, 0.2153, 0.9611], ["H", "2a", 0.2473, 0.3634, 0.1931], ["H", "2a", 0.1855, 0.1719, 0.5928], ["H", "2a", 0.2008, 0.7044, 0.9131], ["H", "2a", 0.248, 0.717, 0.3168], ["H", "2a", 0.2682, 0.4891, 0.6068], ["H", "2a", 0.3792, 0.3697, 0.7164], ["H", "2a", 0.4033, 0.9061, 0.6297], ["H", "2a", 0.395, 0.4713, 0.9943], ["H", "2a", 0.4306, 0.6782, 0.489], ["H", "2a", 0.4236, 0.3681, 0.8817], ["H", "2a", 0.433, 0.6933, 0.8665], ["H", "2a", 0.468, 0.5848, 0.6862], ["O", "2a", 0.1421, 0.2923, 0.2213], ["O", "2a", 0.2553, 0.0633, 0.1302], ["N", "2a", 0.3281, 0.4472, 0.9186], ["Br", "2a", 0.4734, 0.561, 0.1571]], "relaxed_in": "r²SCAN+rVV10", "starting_structure": "a measured one from the Crystallography Open Database"}, "values": {"band_gap_eV": 5.2, "gap_type": "indirect", "valence_top_at": "Γ", "conduction_bottom_at": "near k = (0, 0.41, 0)", "least_direct_gap_eV": 5.27, "least_direct_gap_at": "zone-boundary point k = (0, 0, 0.5)", "band_gap_with_spin_orbit_eV": 5.19}, "ground_state": {"method": "r²SCAN+rVV10", "program": "dft", "energy_above_hull_meV_per_atom": 127, "band_gap_eV": 4.4, "magnetic_order": "none"}, "notes_on_the_results": {"notes": ["The gap with spin–orbit coupling is HSE06's, less the 0.01 eV that the coupling takes from the gap in r²SCAN on this structure.", "The remaining notes are on the crystal's structure and ground state.", "Its volume ends 6% smaller than in the measured structure from which it began. The calculation leaves out thermal and zero-point expansion."]}, "run_times": {"this_property": ["HSE06 single point with band energies (70 atoms, 12 k-points, bands at 9 k-points): 77 s on 32 vCPUs (Intel Xeon).", "r²SCAN single point, 2 runs (70 atoms): 12 s (18 k-points) and 26 s (75 k-points) on 16 vCPUs (Intel Xeon).", "r²SCAN single point with band energies, 2 runs (70 atoms, 18 k-points): 35 s (bands at 36 k-points) and 52 s (bands at 66 k-points) on 16 vCPUs (Intel Xeon).", "r²SCAN+SOC single point with band energies (70 atoms, 18 k-points, with a search for the band edges over many further k-points): 4.1 min on 16 vCPUs (Intel Xeon).", "Together these used 2.3 vCPU-hours.", "Of these, the runs added for a study of the band edges with spin–orbit coupling (methods run: r²SCAN, r²SCAN+SOC) used 99 vCPU-minutes.", "A calculation may also rest on runs that weren't added for it."]}}